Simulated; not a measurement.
{"formula": "ZnFe2O4", "space_group": "Fd-3m", "property": "surface energy and band edges", "of": {"face": "(1 1 1)", "terminations": ["Fe, with Zn at 0.61 Å beneath it as cut", "Zn, with 3 O at 0.66 Å beneath it as cut"]}, "method": {"name": "r²SCAN+U (U = 2.5 eV on Fe) on a slab", "program": "dft"}, "notes": ["The slab's two sides differ, so its energy and stress are their means, and any pair of numbers is in the order of the terminations.", "With a U, the d or f electrons at a face may have several states, and no other was sought.", "The slab is bare and stoichiometric. A learned potential (PET-OMat) chose its cut.", "The remaining notes are on the crystal's structure and ground state.", "In our tests on oxides, the gap in r²SCAN with a U missed measured ones by 0.5 eV on average, and was about as often too wide as too narrow.", "r²SCAN+U can choose the wrong magnetic order, or give one to a crystal that really has none."], "caution": "Some of these results are doubtful; see the notes after them.", "values": {"mean_surface_energy_J_per_m2": null, "ionisation_energy_eV": null, "electron_affinity_eV": null}, "structure": {"origin_choice": 2, "cell": {"a": 8.449}, "sites": [["Zn", "8a", 0.125, 0.125, 0.125], ["Fe", "16d", 0.5, 0.5, 0.5], ["O", "32e", 0.26, 0.26, 0.26]], "relaxed_in": "r²SCAN+U (U = 2.5 eV on Fe)", "starting_structure": "a measured one from the Crystallography Open Database", "slab": {"atoms": 140, "thickness_A": 24.4, "surface_cell": {"a": 5.97, "b": 10.35, "gamma": 90.0}}}, "ground_state": {"method": "r²SCAN+U", "program": "dft", "energy_above_hull_meV_per_atom": 0, "magnetic_order": "antiferromagnetic"}, "notes_on_the_results": {"notes": ["As cut, the slab has an electric field inside, from a polar cut or from charge that passes between its sides, and it wasn't relaxed. Another termination of this face needn't have one. Such a field tilts a slab's levels, and makes its energy depend on its thickness. So its figures are unreliable, and none is given as a value.", "The cut breaks 9.7 Fe–O (2.03 Å) and 6.5 Zn–O (1.97 to 1.98 Å) bonds per nm², for the two new faces together."], "on_the_method": {"known_error": "None applies, since it gives no value."}}, "run_times": {"this_property": ["The learned potential PET-OMat, first guess at the structure, which DFT may not use (28 atoms): 14 s on 4 vCPUs (AMD EPYC).", "The learned potential PET-OMat, screening and relaxations of candidate slabs, 5 runs: from 61 s (at most 96 atoms, 1 face) to 3.8 min (at most 96 atoms, 5 faces) on 16 vCPUs, summing to 12 min.", "r²SCAN+U single point, 12 runs (spin-polarised): from 32 s (56 atoms, 6 k-points, cell with vacuum) to 12 min (84 atoms, 60 k-points, cell with vacuum) on 16 vCPUs (AMD EPYC), summing to 51 min.", "r²SCAN+U single point, 2 runs (28 atoms, spin-polarised): 28 s (48 k-points) and 37 s (40 k-points) on 4 vCPUs (AMD EPYC).", "r²SCAN+U single point, 2 runs (140 atoms, 60 k-points, spin-polarised, cell with vacuum): 14 to 15 min each on 32 vCPUs (AMD EPYC).", "r²SCAN+U single point (28 atoms, 800 k-points, spin-polarised): 5 s on one H100 GPU.", "r²SCAN+U single point (28 atoms, 60 k-points, spin-polarised): 30 s on 4 vCPUs (Intel Xeon 6975P-C).", "r²SCAN+U relaxation in a fixed cell, 7 runs (spin-polarised, cell with vacuum): from 51 s (56 atoms, 6 k-points, 6 steps) to 12 min (84 atoms, 49 k-points, 5 steps) on 16 vCPUs (AMD EPYC), summing to 31 min.", "r²SCAN+U relaxation in a fixed cell (140 atoms, 28 k-points, spin-polarised, cell with vacuum, 4 steps): 9.4 min on 32 vCPUs (AMD EPYC).", "HSE06 single point with band energies (28 atoms, 32 k-points, bands at 2 k-points, spin-polarised): 3.0 min on 16 vCPUs (Intel Xeon).", "r²SCAN+U single point with band energies (28 atoms, 32 k-points, bands at 1 k-point, spin-polarised): 22 s on 4 vCPUs (AMD EPYC).", "r²SCAN+U single point with band energies (84 atoms, 12 k-points, bands at 22 k-points, spin-polarised, cell with vacuum): 3.7 min on 16 vCPUs (AMD EPYC).", "HSE06 single point (84 atoms, 8 k-points, spin-polarised, cell with vacuum): 10 min on 32 vCPUs (AMD EPYC).", "HSE06 single point, 2 runs (56 atoms, spin-polarised, cell with vacuum): 4.0 min (6 k-points) and 12 min (16 k-points) on 16 vCPUs (AMD EPYC).", "Together these used 57 vCPU-hours and 5 s of an H100.", "These runs were for 5 cuts of its faces together."]}}